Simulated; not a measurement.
{"formula": "MgPdZn2", "space_group": "Pmmn", "property": "orbital make-up of the electronic states", "method": {"name": "r²SCAN, with Löwdin's projections of the states", "program": "our DFT code", "known_error": "In our tests on 61 crystals, our DFT code and VASP agreed within 0.05 eV on a centre and 1 point on a share nine times in ten, but another choice of orbitals often changes a share by 10 to 60% of itself, and typically moves a centre by 0.1 eV, or by 0.3 for an early metal's d and 0.7 for a metal's p."}, "notes": ["Our DFT code projects the states on free atoms' orbitals, made orthogonal by Löwdin's method, and our own script averages over energy, so counts and shares are approximate.", "A shell's centre is the mean energy of the middle 80% of its filled states, over all its element's atoms, and its marks are the means around their 10% and 90% points. Its count includes its share of the bonds, so a formally empty shell has one too.", "In our tests against measurement (in arXiv:1505.05245 and arXiv:2007.11150), r²SCAN put the d states of Zn and Cd 1.6 to 3.2 eV too high.", "Energies are from the Fermi level, and states are counted down to −12 eV, or −17 for Zn 3d. A shell may have gaps between its marks, so its centre is a mean and needn't be a level. Weight in a distant band can pull a mark far out, and the centre too.", "Densities of states are of both spins, and are converged to about 5%, except beside narrow peaks and in dips. Those at the Fermi level are averaged over about 0.1 eV, so beside a steep edge they take in its tail."], "caution": "Some of these results are doubtful; see the notes after them.", "values": {"filled_shells": {"Pd 4d": {"electrons_per_atom": 9.6, "centre_eV": -3.44, "lower_mark_eV": -4.9, "upper_mark_eV": -2.3}, "Zn 3d": {"electrons_per_atom": 10.0, "centre_eV": -7.64, "lower_mark_eV": -8.0, "upper_mark_eV": -7.2}}, "states_at_the_fermi_level_per_eV_per_atom": 0.29, "mean_states_per_eV_per_atom_in_ranges_from_the_fermi_level": {"−1.5 to 0 eV": 0.32, "−0.3 to 0 eV": 0.31, "0 to 0.3 eV": 0.29, "0 to 1.5 eV": 0.24}, "shares_at_the_fermi_level_percent": {"Pd 4d": 14, "Zn 3d": 1, "the rest": 85}, "states_at_the_fermi_level_per_eV_per_atom_of_its_element": {"Pd 4d": 0.16, "Zn 3d": 0.005}}, "structure": {"origin_choice": 2, "cell": {"a": 4.463, "b": 5.447, "c": 4.906}, "sites": [["Mg", "2a", 0.25, 0.25, 0.1367], ["Pd", "2b", 0.25, 0.75, 0.1737], ["Zn", "4e", 0.25, 0.5044, 0.6518]], "relaxed_in": "r²SCAN", "starting_structure": "a calculated one from the Open Quantum Materials Database"}, "ground_state": {"method": "r²SCAN", "program": "our DFT code", "energy_above_hull_meV_per_atom": 36, "magnetic_order": "none"}, "notes_on_the_results": {"notes": ["Within 1.5 eV of the Fermi level the density of states, per eV and atom and averaged over about 0.1 eV, is highest (0.34) at −1.35 eV. Within 1.5 eV of the Fermi level it is lowest (0.20) at +0.85 eV.", "The rest of the states lies in shells that aren't named, such as most elements' outer s, or in no orbital, as between the atoms. At the Fermi level it is so large that the named shells are a poor description. Most metals' empty p shells aren't projected on, so their neighbours' counts and shares take in part of that weight.", "The remaining notes are on the crystal's structure and ground state.", "Another structure of this formula, one from OQMD in space group I4/mmm, lies 16 meV per atom below the crystal."]}, "run_times": {"this_property": ["Our DFT code, r²SCAN single point with density of states (8 atoms, 392 k-points, 2,520-point k-mesh for the density of states): 15 s on 16 vCPUs (AMD EPYC)."]}}